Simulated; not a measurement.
{"formula": "Sr6Cr2RuO12", "space_group": "P-1", "property": "magnetocrystalline anisotropy and orbital moments", "method": {"name": "r²SCAN with spin–orbit coupling, in the projected form, by second variation, without the spins' canting", "program": "dft", "known_error": "Our tests hardly cover such a crystal, and so don't give its error. r²SCAN has no unique form for spins that can tilt. On 60 random magnets with small cells, in the DFT code but with older PAW data and coarser k-meshes, the spin–orbit part in its multicollinear form, which we trust less, differed from the projected form's by a median of 21%, and had the other sign for 6."}, "notes": ["These values belong to the calculated collinear order, which may well not be the real one, and another order would have others.", "With 4d and 5d ions we have set three insulators against measurements, whose sizes are uncertain by a factor of two or three. For SrRu₂O₆ and NaOsO₃ r²SCAN gave the measured easy axis, but a smaller size, by up to about five times, or fifteen with canting left out. For (NH₄)₂ReF₆, with rubidium standing in for its ammonium, it gave about twice the size that a powder's susceptibility suggests, and the other sign.", "An element's sites are numbered as they come in the structure.", "The remaining notes are on the crystal's structure and ground state.", "r²SCAN+U can choose the wrong magnetic order, or give one to a crystal that really has none.", "With a U, an order of the d orbitals can distort a crystal far more than it really does."], "caution": "Some of these results are doubtful; see the notes after them.", "structure": {"cell": {"a": 5.44, "b": 6.847, "c": 8.564, "alpha": 112.11, "beta": 107.66, "gamma": 90.34}, "sites": [["Sr", "2i", 0.1168, 0.7134, 0.2432], ["Sr", "2i", 0.2139, 0.2904, 0.4359], ["Sr", "2i", 0.4521, 0.7078, 0.9033], ["Cr", "2i", 0.3363, 0.9993, 0.6634], ["Ru", "1a", 0, 0, 0], ["O", "1b", 0, 0, 0.5], ["O", "1f", 0.5, 0, 0.5], ["O", "2i", 0.0522, 0.3176, 0.1057], ["O", "2i", 0.1731, 0.0003, 0.8347], ["O", "2i", 0.28, 0.6843, 0.5631], ["O", "2i", 0.328, 0.0004, 0.1685], ["O", "2i", 0.3859, 0.316, 0.7736]], "relaxed_in": "r²SCAN+U (U = 1 eV on Cr)", "starting_structure": "a guess, made by putting other elements into another crystal's structure, and relaxing or resizing it with learned potentials"}, "values": {"anisotropy_constant_MJ_per_m3": 0.14, "anisotropy_energy_meV_per_magnetic_atom": 0.081, "easy_axis": "[1 0.07 −0.57]", "hard_axis": "[1 0.02 0.66]", "direction_is_clear_of_the_known_error": null, "spin_magnetisation_T": 0.08, "orbital_moments_μB": {"spins along [1 0.07 −0.57]": {"Cr": -0.045, "Ru": -0.007, "O1": 0.003, "O2": 0.012, "O3": 0.007, "O4": 0.0, "O6": 0.006}, "spins along [0.10 1 0.34]": {"Cr": -0.039, "Ru": -0.011, "O1": 0.003, "O2": -0.003, "O3": 0.0, "O4": 0.005, "O6": 0.005}}}, "ground_state": {"method": "r²SCAN+U", "program": "dft", "energy_above_hull_meV_per_atom": 6, "magnetic_order": "ferrimagnetic", "kind_of_order_is_decided_in_this_method": false}, "notes_on_the_results": {"notes": ["In the calculated order, spins are parallel out to 3.75 Å, and opposed in all of the Cr–Ru pairs at 3.85 Å and in all at 3.88 Å. The real crystal's pattern can be another.", "These values may be far off, even in sign, since it is an insulator whose Cr has 2 of one spin's d orbitals, and none of the other's, over 80% full.", "Spin–orbit coupling is added to the collinear state by second variation. In r²SCAN the spin moments within atomic spheres are Cr 1.90, Ru −1.41, O1 0.07, O2 −0.05, O3 −0.09, O4 −0.13, O6 −0.12 μB. This calculation leaves out the U, so its moments and gap differ from the ground state's. The magnetic atoms are taken to be those of Cr and Ru. Without spin–orbit coupling, and on a rough k-mesh, the gap is about 0.1 eV.", "The easiest direction comes out as [1 0.07 −0.57]. Spins along [0.10 1 0.34] cost 0.081 meV per magnetic atom more, and along [1 0.02 0.66], the hardest, 0.201. The barrier between the first two is K = 0.139 MJ/m³, to within about 0.001 from the k-points and their smearing. In our tests on insulators semilocal functionals have missed by as much as this K, so which direction is easiest is in some doubt.", "In meV per magnetic atom, the energy along [0.10 1 0.34] less that along [1 0.07 −0.57] is made of +0.085 from spin–orbit coupling in second variation and −0.004 from the dipolar fields between the atoms (without a sample's shape). Half the change in each element's spin–orbit energy is Sr −0.004, Cr +0.060, Ru +0.026, O +0.003. That splits what two elements cause together equally between them, and would add up to the first part if second order were exact.", "Orbital moments are means over a site's atoms, projected on orthogonalised (Löwdin) atomic orbitals, in second variation, and positive where parallel to the atom's spin.", "The anisotropy field 2|K|/M would be 4.2 T and the hardness 5.01, but no field, magnetic hardness or energy product is given as a value where μ₀M is under 0.2 T.", "The dipolar part is summed over the spin density of the run without spin–orbit coupling. It leaves out each atom's field on itself, taking an atom to be all the points that lie nearest to it. With touching spheres as the atoms, it would be −0.006 meV per magnetic atom, in place of −0.004.", "In its projected form, r²SCAN sees the spin density only along the direction that is being tested, so a tilt of the spins away from that direction has no exchange field. Symmetry lets the spins cant when they lie along some of these directions. The projected form leaves out the energy of that canting, which can exceed the whole anisotropy, and reverse its sign. Second variation in the multicollinear form, which includes canting but can also give an ion a false anisotropy, above all one of spin ½, would make the whole energy along [0.10 1 0.34] less that along [1 0.07 −0.57] +0.095 meV per magnetic atom, in place of +0.081.", "The finest k-mesh has 480 points, with a smearing of 0.05 eV. The directions are compared by their free energies at that smearing. The PAW data and the cutoff, of 594 eV, are the defaults of the DFT code.", "The anisotropy is for 0 K, and includes the dipolar energy. We haven't tested the orbital moments against measurements. The anisotropy belongs to the distorted crystal, and can be quite different in space group C2/m, with which the relaxation began.", "The remaining notes are on the crystal's structure and ground state.", "The crystal's relaxation began in space group C2/m with 21 atoms in the primitive cell, and didn't keep that symmetry.", "The magnetic order is undecided, since the lowest states are too close to rank with confidence.", "The crystal has moments on Ru, which has no U, and in our tests on such compounds so narrow a gap in r²SCAN+U was typically a seventh of HSE06's.", "The ground state leaves out spin–orbit coupling, which is strong on Ru, and can change or remove the moments, and with them the order and any gap."]}, "run_times": {"this_property": ["r²SCAN single point (21 atoms, 60 k-points, spin-polarised): 55 s on 8 vCPUs (Intel Xeon).", "NumPy and SciPy, dipolar sum over the spin density: 10 s on 8 vCPUs (Intel Xeon).", "r²SCAN single point with force-theorem magnetic anisotropy, continued from the converged state, 2 runs (21 atoms, 60 k-points, 480-point k-mesh for the non-self-consistent bands, spin-polarised): 6.9 to 8.0 min each on 8 vCPUs (Intel Xeon).", "Together these used 2.1 vCPU-hours."]}}